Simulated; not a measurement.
{"formula": "SrRh4B", "space_group": "P6/mmm", "property": "optical response and colour of a metal", "method": {"name": "r²SCAN", "program": "dft", "known_error": "In our tests on 21 metals, its reflectance near 633 nm missed the measured one by 4 percentage points in the median, but by 19 to 28 in copper, TiN and AuAl₂, and in an earlier test by 38 in VN."}, "notes": ["The spectrum is that of independent particles, without local fields or spin–orbit coupling. The free electrons' damping isn't calculated, but taken as 0.1 eV. The transitions between bands are smeared by 0.1 eV, and their lifetimes, which would smooth peaks and dips, are left out.", "A reflectance is a flat surface's at normal incidence, and the colour is that of its mirror reflection in daylight. They and ε are means over polarisations. The film is free-standing and has that mean ε, and the sunlight is AM1.5G. The sphere is far smaller than the wavelength, and a value for a range is a mean over photon energy.", "The lowest plasmon is taken as the first energy at which ε₁ rises through zero with an ε₂ under 2, or under 5 if that zero is sharp."], "values": {"unscreened_plasma_energy_of_free_electrons_eV": 3.82, "least_unscreened_plasma_energy_over_polarisations_eV": 3.75, "polarisation_of_plasmon_and_onset": "none, as they are those of the mean ε", "lowest_plasmon_eV": null, "interband_onset_eV": null, "reflectance_percent": {"450 nm": 60, "550 nm": 63, "633 nm": 62, "650 nm": 62}, "permittivity_at_633_nm": {"ε1": -6.8, "ε2": 23}, "interband_ε2": {"0.5 eV": 74, "0.75 eV": 57, "1 eV": 46, "1.25 eV": 36, "1.5 eV": 30, "2 eV": 23, "3 eV": 12, "5 eV": 5.7}, "plasmonic_quality_−ε1/ε2_at_633_nm": 0.29, "colour_CIELAB": {"L*": 83, "a*": -1, "b*": 2, "C*": 2}, "sunlight_absorbed_by_an_opaque_piece_percent": 35, "daylight_through_a_10_nm_film_percent": 20, "width_of_hyperbolic_range_eV": 0.0, "absorption_of_a_small_sphere_in_water_um2_per_um3": {"400 to 700 nm": 15, "700 to 1350 nm": 4.5}, "mean_interband_ε2_from_800_to_2500_nm": 46}, "structure": {"cell": {"a": 5.497, "c": 7.186}, "sites": [["Sr", "1a", 0, 0, 0], ["Sr", "1b", 0, 0, 0.5], ["Rh", "2c", "1/3", "2/3", 0], ["Rh", "6i", 0.5, 0, 0.2995], ["B", "2d", "1/3", "2/3", 0.5]], "relaxed_in": "r²SCAN", "starting_structure": "a calculated one from the Alexandria database"}, "ground_state": {"method": "r²SCAN", "program": "dft", "energy_above_hull_meV_per_atom": 47, "magnetic_order": "none"}, "notes_on_the_results": {"notes": ["The free electrons' plasma energy is 3.82 eV (3.7 across c and 4.0 along c). The mean ε₁ first rises through zero at 7.38 eV, but with an ε₂ of 3.2 that is too damped to count as a plasmon. With such a loss a zero counts only if its width is under a fifth of its energy, and this one's width is more than that energy. The mean ε has no plasmon up to 24 eV. By axis, the lowest plasmons are: none under 8 eV across c and 6.80 eV (a zero at 0.53 eV is too damped) along c.", "The mean ε₂ of the transitions between bands is already over 1 at 0.3 eV, the lowest energy that is looked at, so no onset is given.", "At 633 nm, by axis, ε is −0.86 + 22i across c and −19 + 24i along c. Depending on the polarisation, it reflects 56% across c and 73% along c, a contrast of 17 points.", "The absorption of a small sphere of it in water has no strong, clear peak between 0.5 and 5 eV, but rises to 89 μm² per μm³ by 5 eV. The sphere's plasmon needs ε₁ near −3.5 and a small ε₂.", "From 6.81 eV to 8 eV, the highest that is looked at, ε₁ is negative for one polarisation and positive for another, and that is the widest of several such stretches. But to count as hyperbolic it has to be larger in size than ε₂ in both, and no such range is 0.05 eV wide. Within that stretch it comes nearest at 7.11 eV, where ε is −0.69 + 3.2i across c and 0.61 + 2.9i along c."]}, "run_times": {"this_property": ["r²SCAN single point with independent-particle optics (12 atoms, 384 k-points, 191 bands, k·p interpolation between the k-points): 2.0 min on 4 vCPUs (Intel Xeon)."]}}